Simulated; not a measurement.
{"formula": "Ti3NbAl2C2", "space_group": "P3m1", "property": "surface energy and work function", "of": {"face": "(1 0 -1 0)", "terminations": ["Al (out of Ti2Al), with TiNb (out of TiNbAl) at 0.88 Å and 2 C at 1.77 Å beneath it as cut", "Al (out of TiNbAl), with 2 Ti (out of Ti2Al) at 0.88 Å and 2 C at 1.77 Å beneath it as cut"]}, "method": {"name": "r²SCAN on a slab", "program": "dft", "known_error": "In our r²SCAN tests, work functions were 0.2 eV too low on average and up to 0.7 (37 faces of 16 crystals), and five elements' mean surface energies within 21% of measurement; compounds' are untested."}, "notes": ["The surface stress is rough: in our test on one face of a metal, it went from 0.8 to 1.9 N/m with the mesh and the thickness.", "The cut isn't flat, but goes round some atoms.", "The slab's two sides differ, so its energy and stress are their means, and any pair of numbers is in the order of the terminations.", "The slab is bare and stoichiometric. A learned potential (PET-OMat) chose its cut and starting positions, from which r²SCAN relaxed it, with its middle held. A reconstruction may have been missed, and no other thickness was tried."], "structure": {"cell": {"a": 3.059, "c": 13.828}, "sites": [["Ti", "1a", 0, 0, 0], ["Ti", "1a", 0, 0, 0.3298], ["Ti", "1b", "1/3", "2/3", 0.4962], ["Nb", "1b", "1/3", "2/3", 0.8247], ["Al", "1a", 0, 0, 0.66], ["Al", "1b", "1/3", "2/3", 0.1653], ["C", "1c", "2/3", "1/3", 0.4126], ["C", "1c", "2/3", "1/3", 0.9184]], "relaxed_in": "r²SCAN", "starting_structure": "a calculated one from the Materials Project", "slab": {"atoms": 32, "thickness_A": 10.6, "surface_cell": {"a": 3.06, "b": 13.83, "gamma": 90.0}}}, "values": {"mean_surface_energy_J_per_m2": 2.11, "work_function_eV": [4.16, 4.09], "mean_tensile_surface_stress_averaged_over_directions_N_per_m": 1.3, "outer_atoms_move_out_from_slab_middle_A": [{"Al": -0.34}, {"Al": -0.39}]}, "ground_state": {"method": "r²SCAN", "program": "dft", "energy_above_hull_meV_per_atom": 7, "magnetic_order": "none"}, "notes_on_the_results": {"notes": ["The cut breaks 18.9 Ti–Ti (2.90 to 3.06 Å), 9.5 Al–Al (3.06 Å), 7.1 Ti–Al (2.87 to 2.89 Å), 7.1 Ti–C (2.10 to 2.11 Å), 4.7 Nb–Nb (3.06 Å), 4.7 Ti–Nb (3.00 Å), 2.4 Nb–Al (2.88 Å) and 2.4 Nb–C (2.19 Å) bonds per nm², for the two new faces together."]}, "run_times": {"this_property": ["The learned potential PET-OMat, first guess at the structure, which DFT may not use (8 atoms): 8 s on 4 vCPUs (Intel Xeon).", "The learned potential PET-OMat, screening and relaxations of candidate slabs, 3 runs (at most 112 atoms): from 62 s (1 face) to 4.4 min (14 faces) on 16 vCPUs (AMD EPYC), summing to 7.1 min.", "r²SCAN relaxation in a fixed cell, 3 runs (cell with vacuum): from 24 s (8 atoms, 144 k-points, 4 steps) to 14 min (32 atoms, 36 k-points, 5 steps) on 4 vCPUs, summing to 15 min.", "r²SCAN relaxation in a fixed cell (32 atoms, 36 k-points, cell with vacuum, 5 steps): 5 s on one H100 GPU.", "r²SCAN single point, 7 runs: from 13 s (8 atoms, 324 k-points, cell with vacuum) to 3.9 min (32 atoms, 72 k-points, cell with vacuum) on 4 vCPUs, summing to 12 min.", "r²SCAN relaxation in a fixed cell (64 atoms, 18 k-points, cell with vacuum, 6 steps): 2.8 min on 16 vCPUs (Intel Xeon).", "r²SCAN single point, 2 runs: 37 s (16 atoms, 900 k-points) and 1.8 min (64 atoms, 36 k-points, cell with vacuum) on 16 vCPUs.", "Together these used 5.1 vCPU-hours and 5 s of an H100.", "These runs were for 5 cuts of its faces together."]}}